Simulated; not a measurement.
{"material": "amorphous B₇₆N₂₄ at 2.393 g/cm³", "nominal_atomic_percent": {"B": 76.0, "N": 24.0}, "how_its_cells_were_made": "Learned potentials (NEPs) cooled 6 melts of about 100 atoms (starting temperature 3200 to 3600 K) at 7 to 29 K/ps, at the stated density. Of several coolings of each, the amorphous one of lowest energy was annealed by the learned potential PET-MAD. The amorphous ones were 5 from NEP89. VASP, in r²SCAN+rVV10 without spin, then relaxed each glass's atoms at 0 K. Springs hindered gas molecules from forming while it was hot. The density is an input. So fast a quench leaves far more dangling bonds than a real film has, and the composition may really crystallise or unmix.", "remarks": ["Some of these results are doubtful; see the notes after them."], "cell": "Number 4 of 4. One cell's values scatter about the glass's.", "atoms_in_the_cell": {"B": 76, "N": 24}, "structure": {"method": "A learned potential's quench, last relaxed in r²SCAN+rVV10 by our DFT code.", "cubic_cell_side_angstrom": 9.296, "positions_angstrom": {"B": [[1.13, 4.28, 5.41], [0.49, 7.09, 5.86], [3.26, 0.18, 7.62], [0.83, 8.67, 5.86], [8.97, 1.75, 5.37], [5.65, 0.82, 3.52], [3.77, 2.43, 5.6], [5.92, 6.75, 8.31], [2.46, 1.62, 6.61], [2.33, 9.22, 6.18], [5.9, 7.09, 3.25], [1.47, 2.25, 2.81], [2.72, 4.94, 5.26], [1.06, 2.3, 0.4], [4.14, 6.44, 1.56], [6.37, 7.79, 1.17], [3.92, 1.23, 0.3], [8.0, 1.12, 0.43], [4.14, 0.59, 2.58], [6.33, 2.22, 4.01], [8.88, 7.06, 8.26], [6.07, 9.29, 8.47], [4.5, 5.06, 5.55], [6.59, 6.28, 4.45], [0.49, 8.08, 4.21], [7.98, 8.57, 3.88], [6.94, 4.12, 6.26], [1.21, 2.59, 5.85], [9.02, 4.52, 4.33], [8.25, 6.06, 4.13], [7.54, 3.69, 4.56], [0.98, 1.59, 4.25], [6.95, 2.91, 7.41], [3.84, 8.23, 6.39], [8.91, 7.16, 2.96], [5.06, 6.49, 6.85], [3.12, 5.88, 8.79], [3.39, 3.44, 8.91], [9.22, 5.58, 5.68], [8.3, 4.93, 7.11], [0.64, 0.27, 1.5], [8.93, 5.29, 2.77], [4.6, 3.03, 1.76], [5.02, 0.2, 7.09], [5.26, 1.52, 5.86], [4.21, 1.05, 4.44], [1.34, 4.61, 3.53], [5.47, 4.65, 0.06], [1.74, 5.85, 6.47], [6.64, 6.91, 6.06], [2.83, 8.15, 3.43], [6.5, 8.78, 3.16], [6.87, 2.44, 5.76], [8.19, 6.62, 6.74], [2.23, 6.03, 3.05], [5.99, 2.45, 8.86], [2.54, 1.19, 4.95], [1.35, 7.57, 2.84], [9.14, 8.11, 7.11], [6.9, 3.86, 2.02], [7.75, 5.56, 0.52], [3.38, 4.05, 2.4], [2.84, 8.32, 0.82], [6.37, 8.08, 4.67], [8.07, 1.76, 6.79], [7.8, 8.43, 2.08], [6.06, 5.37, 5.71], [8.71, 0.3, 6.4], [8.6, 2.87, 8.14], [0.11, 7.25, 1.31], [3.37, 8.8, 4.85], [5.08, 9.08, 5.35], [4.1, 1.71, 7.23], [3.47, 6.42, 6.06], [9.15, 0.28, 4.65], [1.23, 4.38, 8.37]], "N": [[3.41, 5.52, 2.44], [6.49, 5.56, 9.03], [4.37, 2.29, 8.61], [4.29, 1.62, 1.63], [6.72, 3.39, 3.37], [5.84, 3.51, 0.99], [3.71, 3.9, 5.37], [2.12, 3.54, 2.84], [4.05, 4.7, 8.96], [8.8, 6.54, 0.24], [3.18, 0.13, 9.12], [1.94, 3.31, 9.07], [1.91, 5.58, 7.95], [3.36, 6.93, 0.41], [6.23, 7.97, 9.03], [1.25, 8.22, 1.35], [6.61, 1.13, 9.21], [8.51, 0.25, 1.4], [3.43, 8.7, 2.25], [9.01, 2.07, 9.21], [5.46, 6.92, 1.89], [1.38, 1.51, 1.57], [7.95, 4.78, 1.72], [9.15, 4.17, 7.99]]}}, "density": {"method": "It's an input.", "g_per_cm3": 2.39}, "pressure": {"method": "The static pressure at that density, in r²SCAN+rVV10 by our DFT code.", "known_error": "It was within 1.5 GPa of VASP's in 19 films. It depends on the quench, and isn't a prediction of a deposited film's stress.", "gpa": 1.6}, "thermal_conductivity": {"method": "Calculated by the harmonic theory of Allen and Feldman, in r²SCAN+rVV10 without spin, by our plane-wave PAW DFT code. That relaxed the cell's atoms again at its volume, to 0.003 eV/Å, and found its force constants by perturbation theory, at 500 eV and the k-point (¼, ¼, ¼). They were interpolated to 4×4×4 wavevectors. The long-ranged forces of the Born charges are left out in this cell, where the filled and empty levels at that k-point, which may be a defect's, lie within 0.5 eV, and the levels there are smeared by 0.05 eV. A mode's diffusivity sums its couplings to the others by the heat flux, and we gave that sum's delta function a Gaussian's standard deviation of 2.2 meV, which is four spacings of the lower half of the modes. The modes have Bose–Einstein statistics, and the structure is frozen at every temperature. Anharmonicity, the long free paths of sound waves, any electrons' heat and a film's interfaces are left out.", "known_error": "It failed its check, and can read far too low. For 17 films of silicon nitride, silicon and carbon at room temperature, it gave a median 0.7 of the measured value, and 0.4 to 1.0 for eight in ten. It told them apart no better than one constant does. Hydrogenated silicon came out at a third of the measured value, and a bulk diamond-like carbon at under a tenth. Three carbon films read 0.8 to 1.5 at room temperature, and 0.4 to 0.9 at 100 K.", "cautions": ["Some of these results are doubtful; see the notes after them."], "at_300_k_w_per_m_k": 1.62, "along_x_y_and_z_at_300_k_w_per_m_k": [1.59, 1.8, 1.49], "by_temperature_w_per_m_k": {"100 K": 0.466, "150 K": 0.821, "200 K": 1.15, "250 K": 1.41, "300 K": 1.62, "400 K": 1.92, "500 K": 2.1, "600 K": 2.22}, "notes_on_the_results": {"cautions": ["In this cell, halving or doubling the Gaussian changes the value at 100 K by 21%."]}}, "notes_on_the_results": {"remarks": ["1 of the 6 melts ended with crystallites or stacked layers, and is left out.", "One melt gave no relaxation. The relaxation stalled."]}, "run_times": ["r²SCAN+rVV10 relaxation, perturbation theory and Allen–Feldman sums in our DFT code (100 atoms): 296 s on 16 vCPUs (AMD EPYC)."]}